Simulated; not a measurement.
{"formula": "YMoN3", "space_group": "P2_1/m", "property": "large polarons", "method": {"name": "r²SCAN, by Fröhlich's model and Feynman's solution of it, from the band masses, the Born charges and the vibrations at Γ", "program": "dft", "known_error": "In our tests on six simple semiconductors and halides, the electrons' coupling lay within 20% of the value that follows from measurements in five (listed by Devreese, arXiv:cond-mat/0004497) and was half of it in CuCl (whose measured phonon we took from memory), and holes, edges of d or f bands and compounds of Pb, Bi or Po weren't tested."}, "notes": ["Masses are in electron masses, at the polar phonons' energy from each band edge, and α is the Fröhlich coupling. The model leaves out short-range forces, which can trap a carrier whatever its α.", "Here k is in the reciprocal vectors of the cell that is given.", "The remaining notes are on the crystal's structure and ground state.", "The gap in r²SCAN is typically 20 to 30% too narrow, by our tests."], "values": {"electron_frohlich_coupling": 1.18, "electron_polaron_binding_meV": 89, "electron_polaron_mass_m_e": 1.3, "hole_frohlich_coupling": 1.24, "hole_polaron_binding_meV": 92, "hole_polaron_mass_m_e": 1.2, "mean_longitudinal_polar_phonon_meV": 74}, "structure": {"cell": {"a": 5.565, "b": 3.661, "c": 8.011, "beta": 109.86}, "sites": [["Y", "2e", 0.2186, 0.25, 0.1839], ["Mo", "2e", 0.1603, 0.25, 0.6749], ["N", "2e", 0.0766, 0.25, 0.8789], ["N", "2e", 0.497, 0.25, 0.7317], ["N", "2e", 0.9938, 0.25, 0.3905]], "relaxed_in": "r²SCAN", "starting_structure": "a calculated one from the Alexandria database"}, "ground_state": {"method": "r²SCAN", "program": "dft", "energy_above_hull_meV_per_atom": 17, "magnetic_order": "none"}, "notes_on_the_results": {"notes": ["ε∞ is 7.29 and ε₀ is 20.1, and 1/ε∞ − 1/ε₀, as a mean over directions, is 0.0864. The longitudinal polar modes that screen most lie between 39 and 119 meV. One mean stands for them only roughly.", "Electrons, at Γ: the conductivity mass is 1.0, and α uses ⟨√m⟩² = 0.98. Summed over the polar modes, α is 1.18, and with a mean phonon of 74 meV the length √(ħ/2mω) is 7.2 Å. The polaron is bound by 89.3 meV, and its mass is 1.3.", "Holes, at a point near k = (0.49, 0.27, −0.5): the conductivity mass is 0.90, and α uses ⟨√m⟩² = 1.0. Summed over the polar modes, α is 1.24, and with a mean phonon of 74 meV the length √(ħ/2mω) is 7.1 Å. The polaron is bound by 92.4 meV, and its mass is 1.2. With the band's anisotropy, the coupling adds to the polaron's mass, to first order, as α = 1.59 would in a round band. By direction and band, the masses run from about 0.38 to 5.1 or more, so one mass stands for them only roughly. Another valley at Γ, 0.07 eV further from the gap, is left out.", "Each band within 0.12 eV of an edge is calculated out to 0.4 Å⁻¹ from it, and interpolated smoothly between the calculated directions. The conductivity mass is from the carriers' mean squared speed in those bands, by Boltzmann's weights. Their kT is set to two fifths of the phonons' energy, so that a parabolic band's current would be carried at that energy.", "For the coupling and the range of masses, a band is taken as a parabola in each direction, which understates α and the polaron's mass where it flattens further out. Where it doesn't reach the phonons' energy, the parabola is fitted where it comes nearest to that, and is rough. In the coupling, a split-off band counts by its Boltzmann factor at 300 K, or is left out if it's over 0.04 eV away and flat in some direction. A polaron's mass is the conductivity mass times the factor that Feynman's whole solution gives for the ellipsoid that best fits its band.", "The remaining notes are on the crystal's structure and ground state.", "The crystal lies 17 meV per atom above another structure of this formula, one from the Materials Project in space group C2/c."]}, "run_times": {"this_property": ["r²SCAN DFPT Γ-point phonons, permittivity and Born charges with their ground state (10 atoms, 96 k-points, further k-points of its own for the field's response): 28 s on 16 vCPUs (AMD EPYC).", "r²SCAN single point with band energies, 4 runs (10 atoms, 60 k-points): from 7 s (bands at 1 k-point) to 14 s (bands at 105 k-points) on 4 vCPUs (AMD EPYC), summing to 35 s.", "r²SCAN single point with band energies (10 atoms, 60 k-points, bands at 393 k-points): 9 s on 16 vCPUs (AMD EPYC).", "Together these used 12 vCPU-minutes."]}}